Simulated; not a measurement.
{"formula": "AuOF", "space_group": "R-3", "property": "point defect", "of": {"defect": "Mn on Au's site"}, "method": {"name": "r²SCAN supercell at one k-point, searched from several starting structures in PBEsol, corrected for its size, and set against HSE06's band edges", "program": "VASP 6.6.1, with our DFT code for the band edges and the permittivity, and pydefect 0.10.1 for the correction", "known_error": "Twenty-nine levels of Ti to Cu, nearly all in tetrahedral semiconductors, were 0.2 eV from measured ones on average, but both in gaps of over 3.5 eV were 0.8 too high; formation energies were 0.5 eV off for Schottky and Frenkel pairs, nearly all in halides, and a like calculation of neutral oxygen vacancies was 0.8 eV off."}, "notes": ["Charges from +4 to 0 were calculated, in a supercell of 72 atoms whose images lie 11.3 Å apart. There, at one mean-value k-point, away from Γ, VASP relaxed 27 defect structures with PBEsol, and then, with r²SCAN, the best at each charge that the defect held. A relaxation stops, often at its first step in the second functional, once it is predicted to gain under 4 meV more in the first or 8 meV in the second, and that gain is counted. One that runs out of steps may have up to 50 meV left. The size correction (after Kumagai and Oba) uses a static permittivity of 4.9 to 5.1 by axis.", "The band edges are HSE06's, by our DFT code, 3.2 eV apart. Aligned by the mean electrostatic potential, HSE06's valence-band top lies 0.87 eV below r²SCAN's, and its conduction-band bottom 0.53 eV above r²SCAN's, whose gap is 1.83 eV with the supercell's settings. These values leave out spin–orbit coupling, which narrows the ground state's gap by 0.03 eV. Unless it is said below, a deep level stays put while those edges move, so its depth changes by that edge's shift.", "Only the nearest neighbours are listed, so longer bonds may be left out.", "The remaining notes are on the crystal's structure and ground state.", "In our tests on compounds of Rh, Ir, Pd, Pt or Au with oxygen or a halogen, the gap in r²SCAN was typically 30 to 50% narrower than HSE06's, which may itself be too wide."], "caution": "Some of these results are doubtful; see the notes after them.", "values": {"stable_charges": null, "transition_levels": null, "formation_energy_with_fermi_level_at_valence_band_top_eV": null, "formation_energy_with_fermi_level_in_mid_gap_eV": null}, "structure": {"cell": {"a": 13.35, "c": 6.239}, "sites": [["Au", "18f", 0.0537, 0.4658, 0.1795], ["O", "18f", 0.0054, 0.5837, 0.1201], ["F", "18f", 0.0725, 0.2136, 0.7899]], "relaxed_in": "r²SCAN", "starting_structure": "a guess, made by putting other elements into another crystal's structure, and relaxing or resizing it with learned potentials"}, "ground_state": {"method": "r²SCAN", "program": "our DFT code", "energy_above_hull_meV_per_atom": 0, "magnetic_order": "none"}, "notes_on_the_results": {"notes": ["The defect's levels aren't settled, since at a charge of +2 a run didn't finish or didn't settle.", "The study goes on without counting those runs of the defect, so none of the numbers below is settled. As the Fermi level rises through the gap, the defect's charge goes from +1 to 0. (+1/0) lies 1.34 eV above the valence-band top and 1.88 eV below the conduction-band bottom.", "At a charge of +1, with three unpaired electrons and 94% of the atoms' spin on one Mn, it has 3 F at 1.74 to 1.99 Å and 3 O at 1.90 to 1.94 Å, where Au had 1 F at 1.92 Å and 3 O at 1.98 to 2.01 Å, and lies 0.4 Å off the site, and 2 F atoms have moved 1.2 to 1.3 Å off their sites. At a charge of 0, with four unpaired electrons and 94% of the atoms' spin on one Mn, it has 1 F at 1.77 Å and 3 O at 1.89 to 1.94 Å, where Au had 1 F at 1.92 Å and 3 O at 1.98 to 2.01 Å.", "Formation energy, not settled: 1.78 eV with the Fermi level in mid-gap (0.43 eV at the valence-band top and 1.78 eV at the conduction-band bottom), with chemical potentials, counted from the elements at 0 K, of −6.70 eV for Mn and 0.00 eV for Au, in equilibrium with elemental Au, solid Au₃F₈ from the Materials Project and solid MnF₃ from the Materials Project. By these energies the crystal can't form from F₂ and O₂ at 1000 K and 1 bar (−1.09 eV for F and −1.10 eV for O), so the growth that needs the least of those gases is taken, whether or not it is the best.", "At a charge of +1 the defect can capture an electron from the conduction-band bottom, which frees 1.88 eV. Its luminescence isn't settled, since its levels aren't, so these numbers are only for information. The atoms then move, by 13.9 amu^½ Å in mass-weighted distance, and give 0.56 eV to phonons, so the emission peaks at 1.32 eV. Of that relaxation, 0.06 eV is the correction for the cell's size, mostly for the ions' polarisation beyond it. The motion and its forces are only those within the cell. By the forces that set off that motion, the phonons' mean energy is 30 meV, and so the Huang–Rhys factor is 18. That makes the band 0.31 eV wide at half its height in the cold, and 0.42 eV at 300 K. The two states' parabolas cross 0.78 eV up, which is the classical barrier to capture without light. Any error in HSE06's gap passes into these energies.", "At a charge of +4, +2 and +1 at least one starting structure didn't settle, or rearranged the whole cell, and is left out. Where Mn has a partly filled d or f shell, its levels are less sure, since r²SCAN misplaces such a shell. No run was made at a negative charge, since the search stops where PBEsol shows no level of the defect's own for more electrons, so such a state isn't ruled out."]}, "run_times": {"this_property": ["Our DFT code, r²SCAN single point (18 atoms, 32 k-points): 9 s on 4 vCPUs (AMD EPYC).", "Our DFT code, HSE06 single point with band energies (18 atoms, 32 k-points, bands at 2 k-points): 71 s on 16 vCPUs (AMD EPYC).", "Our DFT code, r²SCAN single point with band energies (18 atoms, 80 k-points, bands at 4 k-points): 12 s on 4 vCPUs (AMD EPYC).", "Our DFT code, r²SCAN DFPT Γ-point phonons, permittivity and Born charges with their ground state (18 atoms, 54 k-points, further k-points of its own for the field's response): 44 s on 16 vCPUs (AMD EPYC).", "pydefect, finite-size charge corrections, 20 runs: 2 to 3 s each on 4 vCPUs, summing to 48 s.", "Its runs, timed or not, include those on the perfect crystal, and any on an element, but not those behind its hull of competing phases."]}}